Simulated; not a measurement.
{"formula": "K4NaNp3O12", "space_group": "Im-3m", "property": "relaxed structure and formation energy", "method": {"name": "r²SCAN", "program": "dft", "known_error": "On compounds of Pa to Cm in our tests, with or without rVV10, it missed over 50 measured formation enthalpies by 0.07 to 0.08 eV per atom and 147 volumes by 2.2% on average."}, "notes": ["A learned potential took the relaxation's first steps, and DFT finished it. No distortion of lower symmetry was looked for, except any that an order of spins or orbitals brings, so the crystal may be unstable against one.", "The values with spin–orbit coupling rest on a further run, with no atom moved and the spins started along c. All the others leave it out. With Pa to Cm we haven't tested the coupling's effect on the formation energy against measurement, and it can differ much between functionals and between programs.", "The hull is built from a list of measured and predicted phases of these elements, in the same method. Most of those were relaxed by a learned potential and then loosely by DFT, which in a few left the potential's cell as it was.", "In our tests the cohesive energies of Th to Cm missed by up to 1 eV per atom.", "A label such as O1 counts that element's sites, in the structure's order.", "The formation energy is relative to bcc K, bcc Na, α-Np and O₂ molecules.", "Our list of phases has no other structure of this formula, so none was compared.", "A partly filled 5f shell has several states in r²SCAN, and a calculation can end in one that is up to 0.1 eV per atom above the lowest, with another gap and another ranking of the magnetic orders.", "The moments on neptunium are the spins alone, without the orbital moment, which opposes the spin and is usually as large or larger. The real moments on neptunium, and their order, may be quite different, or they may vanish.", "Neptunium has no stable isotope, so this crystal is radioactive.", "With spin–orbit coupling a gap in r²SCAN is usually too narrow, so it needn't be nearer the real one than the gap without.", "r²SCAN can choose the wrong magnetic order, or give one to a crystal that really has none."], "caution": "Some of these results are doubtful; see the notes after them.", "values": {"formation_energy_eV_per_atom": -2.72, "energy_above_hull_meV_per_atom": 0, "cohesive_energy_eV_per_atom": 5.3, "band_gap_eV": 0.49, "density_g_per_cm3": 5.74, "volume_Å3_per_atom": 15.67, "magnetic_order": "antiferromagnetic", "kind_of_order_is_decided_in_this_method": true, "net_moment_μB_per_formula_unit": 0.0, "formation_energy_with_spin_orbit_eV_per_atom": -2.759, "band_gap_with_spin_orbit_eV": 0.34, "dimensions_of_bonding": 3, "is_polar": false, "nearest_neighbours_Å": {"Np–O": 1.87, "Na–O": 2.41, "K–O": 3.03}, "neighbours": {"K": "12 O (6 at 3.03 and 6 at 3.04 Å) [KO₁₂ cuboctahedron]", "Na": "6 O at 2.41 Å [NaO₆ octahedron]", "Np": "6 O (2 at 1.87 and 4 at 2.14 Å, the nearest two 180° apart) [NpO₆ octahedron, uneven bonds]", "O1": "2 Np at 2.14 Å (180° apart) and 4 K at 3.03 Å", "O2": "1 Np at 1.87 Å, 1 Na at 2.41 Å and 4 K at 3.04 Å"}, "shortest_distances_of_other_pairs_Å": {"K–Na": 3.71, "K–Np": 3.71}, "lowest_mixture_of_other_formulas": [{"formula": "K2NpO4", "space_group": "I4/mmm", "share_of_atoms": 0.525, "formation_energy_eV_per_atom": -2.722, "structure_is_from": "the Materials Project"}, {"formula": "K2Np2O7", "space_group": "Imma", "share_of_atoms": 0.275, "formation_energy_eV_per_atom": -2.895, "structure_is_from": "Alexandria"}, {"formula": "Na2NpO4", "space_group": "Pbam", "share_of_atoms": 0.175, "formation_energy_eV_per_atom": -2.678, "structure_is_by_analogy": true}, {"formula": "O2", "space_group": "C2/m", "share_of_atoms": 0.025, "formation_energy_eV_per_atom": -0.028, "structure_is_from": "the Materials Project"}], "energy_above_that_mixture_meV_per_atom": -25}, "structure": {"cell": {"a": 8.557}, "sites": [["K", "8c", 0.25, 0.25, 0.25], ["Na", "2a", 0, 0, 0], ["Np", "6b", 0, 0.5, 0.5], ["O", "12d", 0.25, 0, 0.5], ["O", "12e", 0.2814, 0, 0]], "relaxed_in": "r²SCAN", "before_relaxation": {"source": "a calculated one from the Alexandria database", "space_group": "Im-3m", "cell": {"a": 8.638}, "sites": [["K", "8c", 0.25, 0.25, 0.25], ["Na", "2a", 0, 0, 0], ["Np", "6b", 0, 0.5, 0.5], ["O", "12d", 0.25, 0, 0.5], ["O", "12e", 0.2811, 0, 0]]}}, "notes_on_the_results": {"notes": ["Through its 6 O, Na shares corners with 6 Np. Through its 6 O, Np shares corners with 2 Na and 4 Np (Np–O–Np 180°). That count leaves out K.", "The relaxed crystal is itself among the listed phases, one from Alexandria.", "The starting structure's symmetry leaves electrons in a partly filled degenerate level, so strains that split it were tried too, and led to this state.", "Spin–orbit coupling, which the search of orders leaves out, splits an f shell's levels by itself, so the real crystal may gain nothing by distorting.", "A distortion to a lower symmetry shifts atoms by up to 0.06 Å, which is averaged out in the structure that is given. Before that averaging, 1/3 of Np has 6 O (2 at 1.87 and 4 at 2.08 Å) and 2/3 has 6 O (2 at 1.87, 2 at 2.14 and 2 at 2.20 Å).", "Whether the band gap is direct is left open, since the calculated cell is nearly 4 copies of a smaller one, whose bands it folds together. r²SCAN puts the filled 5f levels of neptunium too high and the empty ones too low, so the real gap may be much wider than r²SCAN's, as it was by 1.5 to 2 eV in our tests of three dioxides.", "Spin–orbit coupling changes the gap by at most a third, and on average narrows the direct gaps by under a third of the least one, so the bands are taken not to be inverted by it."]}, "run_times": {"relaxation_and_ground_state": ["The learned potential PET-OMat, first guess at the structure, which DFT may not use (20 atoms): 6 s on 4 vCPUs (Intel Xeon).", "r²SCAN single point, 14 runs (20 atoms): from 10 s (5×5×5 k-mesh, light settings) to 52 s (4×4×4 k-mesh, spin-polarised, light settings) on 4 vCPUs, summing to 7.7 min.", "r²SCAN single point, 28 runs (spin-polarised): from 12 s (20 atoms, 3×3×3 k-mesh) to 2.4 min (40 atoms, 54 k-points, light settings) on 16 vCPUs, summing to 21 min.", "r²SCAN relaxation, 2 runs (20 atoms, 5×5×5 k-mesh, spin-polarised): 23 s (4 steps) and 2.1 min (10 steps) on 16 vCPUs.", "r²SCAN single point with band energies, 3 runs (20 atoms, spin-polarised): from 27 s (32 k-points, bands at 15 k-points) to 42 s (5×5×5 k-mesh, bands at 97 k-points) on 16 vCPUs (Intel Xeon), summing to 97 s.", "r²SCAN+SOC single point with band energies, 2 runs (20 atoms, 32 k-points): 99 s (bands at 15 k-points) and 4.0 min (with a search for the band edges over many further k-points) on 16 vCPUs.", "Together these used 8.7 vCPU-hours."]}}